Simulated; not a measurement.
{"formula": "In10SnS14", "space_group": "Pm", "property": "Mössbauer parameters", "of": {"nucleus": "119Sn"}, "method": {"name": "r²SCAN", "program": "dft", "known_error": "In our tests its isomer shifts missed 27 measured ones by 0.12 mm/s on average, and its splittings were typically a quarter off, and too large for tin(II)."}, "notes": ["The parameters are for atoms at rest. Velocities are for the γ ray of 23.87 keV. The splitting has the sign of eQVzz, for the excited level's tabulated quadrupole moment Q of −132 mb (Stone, IAEA, INDC(NDS)-0833, 2021).", "The isomer shift is against CaSnO₃ or SnO₂, from the density at the nucleus by a straight line that is fitted to the measured shifts of 27 sites. How well it ranks similar crystals hasn't been tested.", "Spin–orbit coupling is left out, which can move the gradients at and beside In and Sn. In our tests it moved some heavy elements' by next to nothing, and Bi's in Bi₂Se₃ by over half.", "The remaining notes are on the crystal's structure and ground state.", "The gap in r²SCAN is typically 20 to 30% too narrow, by our tests."], "caution": "The crystal's structure or ground state is in some doubt; see the notes after the results.", "structure": {"cell": {"a": 9.095, "b": 3.908, "c": 17.085, "beta": 101}, "sites": [["In", "1a", 0, 0, 0], ["In", "1a", -0.016, 0, 0.4886], ["In", "1a", 0.2064, 0, 0.9001], ["In", "1a", 0.3792, 0, 0.1496], ["In", "1a", 0.6779, 0, 0.6202], ["In", "1b", 0.0388, 0.5, 0.6953], ["In", "1b", 0.0978, 0.5, 0.238], ["In", "1b", 0.3504, 0.5, 0.5504], ["In", "1b", 0.6566, 0.5, 0.0471], ["In", "1b", 0.8253, 0.5, 0.2904], ["Sn", "1a", 0.6437, 0, 0.8233], ["S", "1a", 0.1682, 0, 0.6263], ["S", "1a", 0.2742, 0, 0.277], ["S", "1a", 0.4556, 0, 0.0052], ["S", "1a", 0.4779, 0, 0.4972], ["S", "1a", 0.7612, 0, 0.3713], ["S", "1a", 0.8379, 0, 0.1011], ["S", "1a", 0.8843, 0, 0.7513], ["S", "1b", 0.1238, 0.5, 0.4402], ["S", "1b", 0.1702, 0.5, 0.0963], ["S", "1b", 0.2582, 0.5, 0.8172], ["S", "1b", 0.5413, 0.5, 0.6838], ["S", "1b", 0.5716, 0.5, 0.1855], ["S", "1b", 0.7851, 0.5, 0.9212], ["S", "1b", 0.8375, 0.5, 0.5658]], "relaxed_in": "r²SCAN", "starting_structure": "a calculated one from the Materials Project"}, "values": {"sites": {"Sn": {"isomer_shift_mm_per_s": 3.67, "quadrupole_splitting_mm_per_s": 0.52, "Vzz_1e21_V_per_m2": -6.04, "asymmetry": 0.53, "Vzz_axis": "at 45° to its shortest bond (to S)"}}}, "ground_state": {"method": "r²SCAN", "program": "dft", "energy_above_hull_meV_per_atom": 25, "magnetic_order": "none"}, "notes_on_the_results": {"notes": ["By Löwdin's projections, Sn's valence shell holds 1.85 s and 1.59 p electrons, of which the p orbital along the axis of Vzz holds 0.58 electrons, and the two across it 0.50 each on average. These counts move charge from anions to cations, so they compare only between sites with like neighbours, and to about 0.03 electron. In our tests an imbalance of under 0.2 electron followed the gradient poorly. In a few test crystals an s electron was worth about +3.6 mm/s of shift, and a p electron −0.4.", "The remaining notes are on the crystal's structure and ground state.", "The crystal's relaxation moved far from the starting structure."]}, "run_times": {"this_property": ["r²SCAN single point with electric field gradients (25 atoms, 80 k-points): 24 s on 16 vCPUs (AMD EPYC).", "r²SCAN single point (25 atoms, 80 k-points): 29 s on 16 vCPUs (AMD EPYC).", "Together these used 14 vCPU-minutes."]}}